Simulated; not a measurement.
{"material": "amorphous SiO₂/largely crystalline HfO₂ with an oxide layer of 75% Pm and 25% Sn", "family": "dipole layers between amorphous silica and largely crystalline hafnia", "design": {"dopant": "Sn", "codopant": "Pm", "share": 75}, "added_cations_1e14_per_cm2": {"Pm": 5.44, "Sn": 1.81}, "method": "Learned potentials made this structure. NEP89 quenched the two films, and PET-MAD relaxed them, and then, with every mass set to 25 u, melted the middle of the stack at 5000 K, held it at 3200 K for 4.5 ps, cooled it to 1400 K in 9 ps and then to 100 K, and relaxed it. r²SCAN in our DFT code at 500 eV (PAW, Γ point, dipole correction) then relaxed it for up to 12 steps, towards 0.12 eV/Å. Atoms tagged 0 stayed where the potentials put them, and those tagged 2 moved as one body. The undoped stacks' and crystalline oxides' values were calculated beforehand in our DFT code, with the same PAW files. A threshold shift is the vacuum step of a blank, which is the same stack with a layer of HfO₂, less this stack's. The learned potential is poor for open 4f shells, so it melted La in place of Pm, and only the DFT relaxation tells the two apart. There Pm is trivalent, with its 4f electrons held in the core, so their levels are left out of the gap.", "check_against_measurements": "This method missed its check: for six elements, differences between mean shifts were 0.32 V off, where 0.25 was allowed and predicting no change gives 0.44. That supports a large change's direction, and not its size. The other quantities are unchecked. No measured shift was compared for Pm. No measured shift was compared for Sn.", "limits": "There is no silicon channel, gate metal or fixed charge, and the layer was put at the interface by hand. The potentials have no explicit long-range electrostatics. PET-MAD's energies favour large dipoles more than r²SCAN's do, so it probably exaggerates differences between layers. The slab's free faces can set its gap. The melt's height is fixed by an assumed volume for each oxide, which the added thickness mostly repeats.", "note": "This is one small glass. Its step scatters from glass to glass by 0.6 to 1.2 V, depending on the layer, so only the mean of many is a prediction. A state's shares are as our DFT code divides it among the atoms, and another division would give other shares.", "caution": "Some of these results are doubtful; see the notes after them.", "zero_of_the_shifts": "The blank only adds HfO₂ to HfO₂, which should shift nothing, yet its vacuum step lies 0.26 ± 0.05 V from that of the stack with no layer, for an unknown cause. So the zero of these shifts is unsure by about that much, and those from the blank were mostly more negative than the measured ones.", "threshold_shift_of_all_cells_V": {"mean": -0.425, "standard_error": 0.08, "cells": 123, "mean_from_the_stack_with_no_layer": -0.168}, "r2SCAN": {"vacuum_step_hafnia_less_silica_eV": -1.232, "slab_gap_eV": 3.682, "highest_filled_state_shares": {"Si": 0.02, "O": 0.95, "Hf": 0.0, "Pm": 0.02, "Sn": 0.0}, "lowest_empty_state_shares": {"Si": 0.06, "O": 0.58, "Hf": 0.02, "Pm": 0.07, "Sn": 0.28}, "threshold_shift_V": -0.172, "largest_force_left_eV_per_angstrom": 0.094, "dopants": {"Pm": {"effective_coordination_number": 5.45, "oxygen_bond_angstrom": 2.425, "share_of_its_oxygens_on_Si": 0.46, "share_of_its_oxygens_on_Hf": 0.54}, "Sn": {"effective_coordination_number": 5.33, "oxygen_bond_angstrom": 2.045, "share_of_its_oxygens_on_Si": 0.55, "share_of_its_oxygens_on_Hf": 0.36}}, "Si_O_Si_bridges": 41, "oxygens_on_one_Si": 14, "O_O_bonds": 0}, "structure_from_the_learned_potentials": {"cell_angstrom": [10.5, 10.5, 29.0], "elements": "Si O Si O O Si Si O Si O O O O Si O Si O O O O Si O Si O O Si Si Si O O O O Si O O Si O O O Si O O O Si O Si O O O O O O O Si Si O O O O O O O Si Si Si O Si O O Si O O O Hf O O O Hf Hf O Hf O O O O O O O O O O Hf O O O Hf O O O Hf O O O O O Hf O O O Hf O Hf O Hf Hf O Hf O O O O O Hf Hf O Hf Hf O O O Hf O Hf Hf O O Hf O O O Hf O Hf Hf O O O Pm O O O Pm Pm Sn Sn O Pm Pm O O O O O Pm O", "tags": "000011000110111111111010000111101010110101001101010011001110000000001100122111212212122122211111112122112221221221221211122211112212211221222111111111111111111111111", "positions_angstrom": [[4.75, 7.036, 8.537], [2.42, 5.132, 5.791], [0.911, 1.338, 6.056], [9.968, 1.146, 5.287], [8.13, 10.061, 11.793], [7.206, 5.578, 9.263], [4.015, 5.354, 6.168], [6.361, 6.863, 8.747], [9.177, 10.267, 5.72], [10.093, 7.555, 9.544], [5.477, 1.114, 11.874], [8.077, 5.046, 7.889], [0.655, 10.036, 14.578], [4.157, 0.796, 10.954], [6.133, 4.806, 10.297], [1.29, 6.65, 12.731], [2.289, 4.302, 10.481], [0.022, 6.257, 11.802], [4.514, 0.943, 9.383], [1.915, 8.836, 9.574], [1.511, 4.807, 9.199], [4.184, 5.686, 7.777], [3.038, 8.386, 10.668], [8.884, 2.545, 8.001], [4.571, 6.675, 5.38], [6.017, 2.934, 6.143], [1.333, 4.062, 6.384], [8.258, 0.779, 10.7], [2.388, 7.562, 11.91], [4.447, 2.256, 13.98], [3.73, 9.731, 11.284], [9.097, 10.41, 7.36], [0.113, 8.547, 15.034], [2.568, 8.235, 5.4], [4.219, 4.661, 12.382], [8.727, 3.839, 7.028], [7.013, 1.393, 13.952], [7.062, 1.014, 9.612], [7.56, 3.459, 5.939], [9.835, 6.163, 10.347], [10.188, 4.301, 6.391], [6.445, 3.57, 12.634], [1.618, 2.688, 5.55], [0.97, 7.788, 8.752], [1.803, 6.379, 8.833], [7.466, 2.081, 15.416], [4.386, 8.223, 7.476], [6.279, 3.132, 15.802], [6.209, 0.022, 7.395], [9.626, 0.619, 9.756], [0.701, 8.116, 7.218], [10.209, 9.089, 5.199], [10.413, 4.864, 9.561], [5.781, 4.905, 11.925], [6.171, 10.5, 5.765], [0.667, 1.459, 7.655], [8.252, 6.024, 10.424], [6.117, 6.283, 12.761], [4.156, 7.438, 9.984], [5.818, 1.536, 5.304], [7.659, 10.104, 5.19], [1.819, 3.884, 7.906], [4.148, 8.184, 5.854], [5.887, 1.155, 8.505], [1.2, 8.951, 5.914], [4.926, 4.071, 5.751], [9.696, 1.158, 8.246], [5.078, 9.391, 5.264], [4.963, 9.505, 14.367], [5.848, 2.139, 13.078], [1.77, 10.483, 5.925], [5.759, 2.565, 7.714], [0.784, 7.546, 13.935], [4.324, 2.49, 23.386], [0.324, 9.493, 21.798], [4.307, 4.215, 19.995], [9.512, 4.319, 19.795], [5.439, 9.54, 19.652], [6.99, 7.74, 22.283], [8.973, 8.474, 14.883], [4.327, 5.988, 23.385], [3.181, 0.74, 23.808], [1.505, 0.834, 20.044], [5.623, 7.738, 23.756], [1.207, 2.547, 13.41], [0.326, 5.992, 21.798], [5.574, 9.492, 21.799], [4.268, 0.495, 16.574], [0.371, 4.24, 23.752], [8.1, 2.49, 21.994], [8.102, 5.99, 21.992], [2.706, 0.923, 18.203], [6.316, 7.75, 20.154], [9.53, 7.56, 19.393], [4.06, 2.702, 18.067], [2.91, 4.432, 18.567], [6.828, 5.798, 18.134], [1.596, 9.701, 18.084], [8.43, 4.24, 23.806], [0.215, 6.016, 19.703], [5.572, 2.491, 21.799], [3.182, 7.741, 23.807], [9.363, 2.456, 17.958], [1.53, 7.743, 19.976], [0.321, 2.489, 21.795], [9.576, 2.489, 23.382], [3.18, 4.24, 23.81], [9.298, 9.664, 17.981], [5.622, 4.239, 23.755], [9.578, 9.489, 23.386], [6.732, 0.659, 20.104], [9.575, 5.989, 23.383], [0.374, 0.741, 23.755], [8.041, 4.157, 18.407], [1.739, 4.24, 22.282], [2.852, 9.491, 21.996], [5.073, 9.083, 16.411], [5.574, 5.989, 21.798], [9.238, 5.135, 17.088], [1.5, 2.7, 18.192], [1.58, 4.292, 20.175], [8.432, 0.742, 23.81], [4.326, 9.49, 23.384], [6.989, 0.74, 22.284], [4.188, 0.747, 19.624], [0.092, 9.49, 19.531], [5.551, 5.917, 19.658], [6.556, 9.547, 17.949], [2.849, 2.491, 21.997], [2.853, 5.989, 21.996], [5.397, 2.466, 19.706], [5.622, 0.742, 23.757], [1.739, 0.739, 22.28], [2.336, 7.73, 17.791], [3.559, 4.506, 16.206], [8.101, 9.49, 22.002], [1.741, 7.74, 22.281], [6.294, 7.617, 15.656], [8.432, 7.737, 23.809], [0.373, 7.741, 23.754], [6.988, 4.24, 22.281], [6.796, 4.234, 20.184], [8.038, 0.696, 18.33], [0.109, 2.458, 19.694], [1.982, 5.337, 13.388], [8.931, 2.734, 15.068], [7.672, 0.79, 16.32], [8.379, 7.578, 17.185], [0.557, 7.924, 16.474], [2.981, 1.688, 11.59], [2.338, 1.85, 15.97], [9.683, 1.285, 13.302], [2.846, 0.331, 14.244], [4.3, 2.608, 16.044], [2.491, 3.584, 12.29], [3.443, 7.795, 16.056], [0.295, 3.623, 16.218], [4.37, 6.083, 14.696], [4.061, 8.874, 18.32], [1.381, 5.795, 18.007], [3.838, 6.276, 18.576], [6.824, 2.491, 18.324], [8.622, 2.08, 11.58], [6.979, 8.618, 13.471], [9.471, 0.755, 19.902]]}, "structure_after_r2SCAN": {"cell_angstrom": [10.5, 10.5, 29.0], "elements": "Si O Si O O Si Si O Si O O O O Si O Si O O O O Si O Si O O Si Si Si O O O O Si O O Si O O O Si O O O Si O Si O O O O O O O Si Si O O O O O O O Si Si Si O Si O O Si O O O Hf O O O Hf Hf O Hf O O O O O O O O O O Hf O O O Hf O O O Hf O O O O O Hf O O O Hf O Hf O Hf Hf O Hf O O O O O Hf Hf O Hf Hf O O O Hf O Hf Hf O O Hf O O O Hf O Hf Hf O O O Pm O O O Pm Pm Sn Sn O Pm Pm O O O O O Pm O", "tags": "000011000110111111111010000111101010110101001101010011001110000000001100122111212212122122211111112122112221221221221211122211112212211221222111111111111111111111111", "positions_angstrom": [[4.75, 7.036, 8.537], [2.42, 5.132, 5.791], [0.911, 1.338, 6.056], [9.968, 1.146, 5.287], [8.185, 10.129, 11.757], [7.203, 5.575, 9.22], [4.015, 5.354, 6.168], [6.361, 6.863, 8.747], [9.177, 10.267, 5.72], [10.08, 7.524, 9.517], [5.504, 1.205, 11.669], [8.077, 5.046, 7.889], [0.816, 10.207, 14.183], [4.126, 0.831, 10.879], [6.054, 4.842, 10.167], [1.289, 6.67, 12.649], [2.292, 4.302, 10.47], [0.084, 6.15, 11.707], [4.474, 0.933, 9.306], [1.9, 8.85, 9.566], [1.517, 4.807, 9.19], [4.184, 5.686, 7.777], [3.041, 8.416, 10.642], [8.884, 2.545, 8.001], [4.571, 6.675, 5.38], [6.017, 2.934, 6.143], [1.333, 4.062, 6.384], [8.303, 0.825, 10.657], [2.439, 7.552, 11.874], [4.493, 2.42, 13.662], [3.698, 9.779, 11.253], [9.097, 10.41, 7.36], [0.18, 8.795, 14.736], [2.568, 8.235, 5.4], [4.228, 4.846, 12.317], [8.727, 3.839, 7.028], [7.109, 1.591, 13.686], [7.088, 1.024, 9.576], [7.56, 3.459, 5.939], [9.832, 6.11, 10.286], [10.188, 4.301, 6.391], [6.483, 3.705, 12.399], [1.618, 2.688, 5.55], [0.97, 7.788, 8.752], [1.812, 6.386, 8.846], [7.625, 2.406, 15.043], [4.386, 8.223, 7.476], [6.417, 3.426, 15.407], [6.209, 0.022, 7.395], [9.661, 0.59, 9.735], [0.701, 8.116, 7.218], [10.209, 9.089, 5.199], [10.408, 4.832, 9.476], [5.776, 5.039, 11.786], [6.171, 10.5, 5.765], [0.667, 1.459, 7.655], [8.249, 5.969, 10.402], [6.137, 6.436, 12.572], [4.175, 7.479, 9.974], [5.818, 1.536, 5.304], [7.659, 10.104, 5.19], [1.819, 3.884, 7.906], [4.148, 8.184, 5.854], [5.887, 1.155, 8.505], [1.2, 8.951, 5.914], [4.926, 4.071, 5.751], [9.696, 1.158, 8.246], [5.078, 9.391, 5.264], [5.173, 9.711, 13.993], [5.924, 2.26, 12.814], [1.77, 10.483, 5.925], [5.759, 2.565, 7.714], [0.639, 7.651, 13.688], [4.56, 2.821, 22.899], [0.56, 9.824, 21.311], [4.546, 4.546, 19.513], [9.728, 4.632, 19.352], [5.674, 9.86, 19.181], [7.226, 8.071, 21.796], [9.034, 8.811, 14.649], [4.563, 6.32, 22.898], [3.417, 1.072, 23.321], [1.756, 1.203, 19.572], [5.859, 8.069, 23.269], [1.186, 2.735, 13.362], [0.562, 6.323, 21.311], [5.811, 9.823, 21.313], [4.503, 0.748, 16.134], [0.607, 4.571, 23.266], [8.336, 2.821, 21.508], [8.339, 6.321, 21.506], [2.896, 1.239, 17.778], [6.562, 8.068, 19.671], [9.732, 7.857, 18.966], [4.268, 2.992, 17.65], [3.138, 4.753, 18.09], [7.088, 6.127, 17.676], [1.807, 10.022, 17.637], [8.667, 4.571, 23.319], [0.423, 6.309, 19.215], [5.808, 2.822, 21.312], [3.418, 8.072, 23.32], [9.603, 2.789, 17.488], [1.745, 8.057, 19.496], [0.557, 2.82, 21.308], [9.812, 2.82, 22.896], [3.416, 4.572, 23.324], [9.472, 9.935, 17.565], [5.858, 4.57, 23.268], [9.815, 9.82, 22.899], [6.977, 0.979, 19.634], [9.811, 6.32, 22.896], [0.61, 1.072, 23.268], [8.284, 4.477, 17.939], [1.975, 4.571, 21.795], [3.088, 9.822, 21.509], [5.278, 9.319, 16.015], [5.811, 6.32, 21.311], [9.512, 5.487, 16.676], [1.703, 3.081, 17.716], [1.806, 4.626, 19.704], [8.669, 1.073, 23.323], [4.562, 9.821, 22.898], [7.225, 1.071, 21.798], [4.439, 1.052, 19.154], [0.292, 9.78, 19.058], [5.787, 6.24, 19.175], [6.775, 9.85, 17.477], [3.086, 2.822, 21.51], [3.089, 6.32, 21.509], [5.632, 2.787, 19.234], [5.858, 1.073, 23.27], [1.975, 1.07, 21.794], [2.527, 8.036, 17.376], [3.717, 4.732, 15.797], [8.337, 9.822, 21.515], [1.977, 8.071, 21.795], [6.43, 7.788, 15.338], [8.668, 8.068, 23.322], [0.609, 8.072, 23.267], [7.224, 4.571, 21.795], [7.031, 4.564, 19.698], [8.282, 1.008, 17.897], [0.345, 2.804, 19.218], [1.993, 5.422, 13.412], [9.063, 3.088, 14.65], [7.996, 1.127, 15.911], [8.562, 7.853, 16.833], [0.66, 8.229, 16.177], [2.971, 1.716, 11.58], [2.519, 2.028, 15.653], [9.782, 1.41, 13.187], [3.026, 0.455, 14.039], [4.476, 2.845, 15.661], [2.563, 3.666, 12.288], [3.55, 8.14, 15.59], [0.478, 3.855, 15.753], [4.45, 6.356, 14.405], [4.271, 9.146, 17.907], [1.621, 6.113, 17.546], [4.096, 6.583, 18.055], [7.056, 2.812, 17.854], [8.7, 2.153, 11.462], [7.094, 8.676, 13.223], [9.73, 1.082, 19.429]]}, "notes_on_the_results": {"known_limit": "Where our DFT code holds a lanthanide's 4f shell in the core, it uses pslibrary's PAW files with an added f projector. That projector was set by agreement with VASP, so a repeat in VASP isn't wholly independent. "}, "run_times": ["melt and quench of 2 cells with the learned potential PET-MAD, 64 runs (165 atoms): 2,199 to 6,314 s each on 4 vCPUs (AMD EPYC, Intel Xeon).", "r²SCAN relaxation in our DFT code, 126 runs (165 atoms): 157 to 1,215 s each on 16 vCPUs (AMD EPYC, Intel Xeon).", "HSE06 single point in our DFT code, 4 runs (165 atoms): 413 to 1,012 s each on 16 vCPUs (AMD EPYC, Intel Xeon)."]}